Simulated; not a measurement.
{"formula": "V2IrPd", "space_group": "P4/mmm", "property": "magnetic ground state among collinear orders", "method": {"name": "r²SCAN", "program": "dft", "known_error": "On metals of V to Ni other than oxides and halides in our tests, it told rightly whether a magnet has a net moment or is an antiferromagnet in 82 of 96, made strong magnets' net moments 14% too large on average, and gave moments to 13 of 22 that have no magnetic order. Its competing phases and elements may have used any of our builds. Put on one zero, their energies agreed within 0.13 meV per atom in nine of ten, but about one magnetic run in fifty ended in another state."}, "notes": ["The moments are spins alone, and a site's is that within a sphere whose radius is about 0.4 of its atom's shortest bond.", "The values with spin–orbit coupling rest on a further run, with no atom moved and the spins started along c. All the others leave it out.", "Plain r²SCAN's moments in the antiferromagnetic metals that we tested were about right where the measured ones are large, but 1 to 2 μB too high where those are about 2 μB or less. Plain r²SCAN also gives moments, small or large, to many metals that have no magnetic order."], "caution": "Some of these results are doubtful; see the notes after them.", "values": {"magnetic_order": "antiferromagnetic", "kind_of_order_is_decided_in_this_method": true, "net_moment_μB_per_formula_unit": 0.0, "site_moments_μB": {"V": [0.84, -0.84]}, "with_spin_orbit": {"sizes_of_spin_moments_μB": {"V": 0.86}}, "without_it_on_the_same_k_points": {"sizes_of_spin_moments_μB": {"V": 0.86}}, "list_of_orders": [{"order": "spins opposed in all of the V–V pairs at 2.71 Å, none at 3.63 Å and all at 3.91 Å (0.7 μB on V)", "energy_meV_per_magnetic_atom": -16.6}, {"order": "the ground state's order (spins opposed in all of the V–V pairs at 2.71 Å, none at 3.63 Å and none at 3.91 Å)", "energy_meV_per_magnetic_atom": -16.5}, {"order": "spins opposed in all of the V–V pairs at 2.71 Å, all at 3.63 Å and none at 3.91 Å (0.6 μB on V)", "energy_meV_per_magnetic_atom": -11.7}, {"order": "spins opposed in all of the V–V pairs at 2.71 Å, all at 3.63 Å and all at 3.91 Å (0.6 μB on V)", "energy_meV_per_magnetic_atom": -9.2}, {"order": "no moments", "energy_meV_per_magnetic_atom": 0}]}, "structure": {"cell": {"a": 2.728, "c": 7.507}, "sites": [["V", "2g", 0, 0, 0.2402], ["Ir", "1c", 0.5, 0.5, 0], ["Pd", "1d", 0.5, 0.5, 0.5]], "relaxed_in": "r²SCAN", "starting_structure": "a calculated one from the Alexandria database"}, "ground_state": {"method": "r²SCAN", "program": "dft", "energy_above_hull_meV_per_atom": 77}, "notes_on_the_results": {"notes": ["By their coarse meshes of k-points, the list's energies can be several meV off.", "Spins are opposed in all of the V–V pairs at 2.73 Å and in none at 3.61 Å. The spins form alternating (110) layers, 1.9 Å apart.", "This is the lowest state found from 14 collinear starts. The list's distances and energies, per V, are from rougher runs with fewer k-points, on the structure relaxed from parallel spins. With the two compared states relaxed and with the full k-points, this state lies 22 meV per V below the state without moments. The list leaves out further states, from +1.5 up."]}}